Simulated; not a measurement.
{"formula": "CsTlCdSe2", "space_group": "C2/m", "property": "orbital make-up of the electronic states", "method": {"name": "r²SCAN+rVV10, with Löwdin's projections of the states", "program": "our DFT code", "known_error": "In our tests on 61 crystals, our DFT code and VASP agreed within 0.05 eV on a centre and 1 point on a share nine times in ten, but another choice of orbitals often changes a share by 10 to 60% of itself, and typically moves a centre by 0.1 eV, or by 0.3 for an early metal's d and 0.7 for a metal's p."}, "notes": ["Our DFT code projects the states on free atoms' orbitals, made orthogonal by Löwdin's method, and our own script averages over energy, so counts and shares are approximate.", "A shell's centre is the mean energy of the middle 80% of its filled states, over all its element's atoms, and its marks are the means around their 10% and 90% points. Its count includes its share of the bonds, so a formally empty shell has one too.", "In our tests against measurement (in arXiv:1505.05245 and arXiv:2007.11150), r²SCAN put the d states of Zn and Cd 1.6 to 3.2 eV too high.", "Energies are from the valence-band top, and states are counted down to −17 eV. A shell may have gaps between its marks, so its centre is a mean and needn't be a level. Weight in a distant band can pull a mark far out, and the centre too.", "The shares of the highest filled and the lowest empty state are means over any states that are degenerate with them. Those within 0.3 eV can differ, since a flatter band nearby can outweigh that state.", "The rest of the states lies in shells that aren't named, such as most elements' outer s, or in no orbital, as between the atoms. Most metals' empty p shells aren't projected on, so their neighbours' counts and shares take in part of that weight.", "The empty d shell of Cs isn't projected on, so the other atoms' shares take in part of that weight.", "These states are calculated without spin–orbit coupling, which would split Cs 5p, Se 4p and Tl 6p.", "The remaining notes are on the crystal's structure and ground state.", "The gap in r²SCAN+rVV10 is typically 20 to 30% too narrow, by our tests."], "caution": "The crystal's structure or ground state is in some doubt; see the notes after the results.", "structure": {"cell": {"a": 18.002, "b": 4.437, "c": 9.841, "beta": 119.33}, "sites": [["Cs", "4i", 0.2274, 0, 0.2209], ["Tl", "4i", 0.4466, 0, 0.1139], ["Cd", "4i", 0.0712, 0, 0.4428], ["Se", "4i", 0.1039, 0, 0.7401], ["Se", "4i", 0.3747, 0, 0.6311]], "relaxed_in": "r²SCAN+rVV10", "starting_structure": "a calculated one from the Alexandria database"}, "values": {"filled_shells": {"Cs 5p": {"electrons_per_atom": 5.9, "centre_eV": -8.34, "lower_mark_eV": -8.6, "upper_mark_eV": -8.0}, "Tl 6s": {"electrons_per_atom": 1.8, "centre_eV": -4.61, "lower_mark_eV": -6.2, "upper_mark_eV": -0.5}, "Tl 6p": {"electrons_per_atom": 1.2, "centre_eV": null, "lower_mark_eV": null, "upper_mark_eV": -0.5}, "Cd 4d": {"electrons_per_atom": 10.0, "centre_eV": -8.01, "lower_mark_eV": -8.3, "upper_mark_eV": -7.8}, "Se 4p": {"electrons_per_atom": 5.0, "centre_eV": -1.63, "lower_mark_eV": -4.4, "upper_mark_eV": -0.4}}, "shares_within_0.3_eV_of_the_valence_band_top_percent": {"Se 4p": 74, "Tl 6s": 13, "Tl 6p": 7, "Cd 4d": 2, "the rest": 4}, "shares_within_0.3_eV_of_the_conduction_band_bottom_percent": {"Tl 6p": 64, "Se 4p": 9, "the rest": 27}, "shares_of_the_highest_filled_state_percent": {"Se 4p": 81, "Tl 6s": 10, "Tl 6p": 5, "Cd 4d": 2, "the rest": 2}, "shares_of_the_lowest_empty_state_percent": {"Tl 6p": 65, "Se 4p": 7, "the rest": 28}}, "ground_state": {"method": "r²SCAN+rVV10", "program": "our DFT code", "energy_above_hull_meV_per_atom": 32, "magnetic_order": "none"}, "notes_on_the_results": {"notes": ["Part of Tl 6p lies far down, among the s bands, which pull its lower mark down to −11.8 eV, and can pull its centre too, which comes out at −3.18 eV, so neither is given as a value.", "The highest energy at which Cs 5p holds most of the states is −8.24 eV, with no empty range between that and the next filled states.", "The remaining notes are on the crystal's structure and ground state.", "The crystal's strongest bonds, judged by their lengths, formed layers before its relaxation, and now form a three-dimensional network."]}, "run_times": {"this_property": ["Our DFT code, r²SCAN+rVV10 single point with density of states (10 atoms, 6×6×6 k-mesh, 13×13×13 k-mesh for the density of states): 65 s on 16 vCPUs (AMD EPYC)."]}}